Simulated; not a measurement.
{"formula": "Ba2InF8", "space_group": "P-1", "property": "refractive index and optical absorption", "method": {"name": "r²SCAN by independent particles, moved to HSE06's gap, without excitons, local fields, phonons or spin–orbit coupling", "program": "dft", "known_error": "We have no test on magnets, and in our tests on 54 other crystals with direct gaps over 1.2 eV, it missed the refractive index measured below the gap by 3% on average."}, "notes": ["In a magnet one shift for all transitions is crude, and those within an ion's own shell, which colour many such crystals, are missing.", "Spin–orbit coupling, which is left out, may change the gap and this spectrum.", "The onsets share the error of HSE06's gap. We have no test on such magnets, and in our tests on 44 magnetic insulators of 3d metals HSE06 missed the measured gap by 0.7 eV on average.", "Coordinates of k are in the reciprocal axes of the conventional cell.", "The remaining notes are on the crystal's structure and ground state.", "Where the moments lie on non-metals, the gap in r²SCAN can be far narrower than a hybrid functional's.", "r²SCAN can choose the wrong magnetic order, or give one to a crystal that really has none."], "caution": "The crystal's structure or ground state is in some doubt; see the notes after the results.", "values": {"refractive_index_at_long_wavelengths": 1.56, "electronic_permittivity": 2.44, "refractive_index_at_589_nm": 1.59, "refractive_index_at_589_nm_by_polarisation": {"at 46° from a": 1.51, "at 51° from c": 1.52, "at 43° from b": 1.72}, "birefringence_at_long_wavelengths": 0.17, "birefringence_at_589_nm": 0.215, "abbe_number": 26, "onset_of_direct_absorption_at_1_per_μm_eV": 3.65, "onset_above_band_gap_eV": 0.03, "onset_of_direct_absorption_at_10_per_μm_eV": 3.96, "direct_absorption_at_589_nm_per_μm": 0, "efficiency_of_an_ideal_solar_cell_0.5_μm_thick_by_direct_absorption_percent": 0.7}, "structure": {"cell": {"a": 4.763, "b": 5.683, "c": 7.408, "alpha": 113.99, "beta": 106, "gamma": 89.5}, "sites": [["Ba", "2i", 0.2358, 0.3428, 0.7204], ["In", "1a", 0, 0, 0], ["F", "2i", -0.0079, 0.2271, 0.3061], ["F", "2i", 0.1988, 0.727, 0.0965], ["F", "2i", 0.3834, 0.8698, 0.5161], ["F", "2i", 0.3711, 0.241, 0.0633]], "relaxed_in": "r²SCAN", "starting_structure": "a calculated one from the Alexandria database"}, "ground_state": {"method": "r²SCAN", "program": "dft", "energy_above_hull_meV_per_atom": 70, "magnetic_order": "ferromagnetic", "kind_of_order_is_decided_in_this_method": false}, "notes_on_the_results": {"notes": ["Every transition is moved up by 1.80 eV, which makes the least direct gap 3.63 eV, as in HSE06. That is also its band gap, to within 0.02 eV.", "The transition across r²SCAN's least direct gap, at a point near k = (0.14, 0.33, −0.44), is forbidden or nearly so: its Kane energy 2|p|²/m is under 0.01 eV. No transition at that point up to 3.0 eV higher has a mean Kane energy of 1 eV.", "Some polarisation reaches 1 per μm at 3.63 eV, and at 4.09 eV all of them do, a spread of 0.46 eV. The first polarisation lies at 13° from a and the last at 39° from b, 64° apart.", "Up to 11 eV, the mean ε₂, smoothed by 0.1 eV, has peaks of 1.1 at 4.1 eV, 1.3 at 5.6 eV and 0.97 at 9.8 eV.", "The remaining notes are on the crystal's structure and ground state.", "The crystal's relaxation moved far from the starting structure.", "The magnetic order is undecided, since the lowest states are too close to rank with confidence."]}, "run_times": {"this_property": ["HSE06 single point with band energies (11 atoms, 48 k-points, bands at 6 k-points, spin-polarised): 28 s on 16 vCPUs (AMD EPYC).", "r²SCAN single point with independent-particle optics (11 atoms, 240 k-points, 120-point k-mesh for the optics, 92 bands, k·p interpolation between the k-points, spin-polarised): 31 s on 16 vCPUs (AMD EPYC).", "r²SCAN single point with independent-particle optics (11 atoms, 240 k-points, 1 k-point for the optics, 27 empty bands, spin-polarised): 35 s on 16 vCPUs (AMD EPYC).", "Together these used 25 vCPU-minutes."]}}